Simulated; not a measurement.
{"formula": "PbO", "space_group": "Imm2", "property": "electric field gradients and quadrupole couplings", "method": {"name": "r²SCAN+rVV10", "program": "dft", "known_error": "In our tests on 74 crystals, 83 quadrupole couplings of various elements lay typically 10% from the measured ones, and within 25% four times in five, though small ones can be far off."}, "notes": ["The gradients are for atoms at rest. Vzz is the tensor's principal value of largest size. A coupling is the size of eQVzz/h, for the isotope's tabulated quadrupole moment Q (Stone, IAEA, INDC(NDS)-0833, 2021). A site's number counts its element's sites in the structure's order.", "Spin–orbit coupling is left out, which can move the gradients at and beside Pb. In our tests it moved some heavy elements' by next to nothing, and Bi's in Bi₂Se₃ by over half.", "We haven't compared a gradient at Pb1 and Pb2 with measurement, so the known error doesn't cover it.", "The remaining notes are on the crystal's structure and ground state.", "The gap in r²SCAN+rVV10 is typically 20 to 30% too narrow, by our tests."], "caution": "Some of these results are doubtful; see the notes after them.", "structure": {"cell": {"a": 3.546, "b": 13.837, "c": 4.684}, "sites": [["Pb", "2a", 0, 0, 0], ["Pb", "4d", 0, 0.3434, -0.0018], ["O", "2b", 0, 0.5, 0.2117], ["O", "4d", 0, 0.1674, 0.8023]], "relaxed_in": "r²SCAN+rVV10", "starting_structure": "a calculated one from the Alexandria database"}, "values": {"sites": {"Pb1": {"Vzz_1e21_V_per_m2": 31.4, "asymmetry": 0.95}, "Pb2": {"Vzz_1e21_V_per_m2": 25.4, "asymmetry": 0.86}, "O1": {"Vzz_1e21_V_per_m2": 2.9, "asymmetry": 0.87, "Vzz_axis": "along a", "isotope": "17O", "quadrupole_coupling_size_MHz": 1.79, "highest_NQR_line_MHz": 0.485}, "O2": {"Vzz_1e21_V_per_m2": 2.94, "asymmetry": 0.88, "Vzz_axis": "along a", "isotope": "17O", "quadrupole_coupling_size_MHz": 1.82, "highest_NQR_line_MHz": 0.491}}}, "ground_state": {"method": "r²SCAN+rVV10", "program": "dft", "energy_above_hull_meV_per_atom": 109, "magnetic_order": "none"}, "notes_on_the_results": {"notes": ["By Löwdin's projections, O1's p orbital along the axis of Vzz holds 1.61 electrons, and the two across it 1.68 each on average; O2's p orbital along the axis of Vzz holds 1.60 electrons, and the two across it 1.68 each on average. These counts move charge from anions to cations, so they compare only between sites with like neighbours, and to about 0.03 electron. In our tests an imbalance of under 0.2 electron followed the gradient poorly.", "Where the asymmetry is near 1, Vzz's sign and axis say little.", "The remaining notes are on the crystal's structure and ground state.", "The crystal lies 109 meV per atom above another structure of this formula, a measured one (COD 9012701) in space group P4/nmm."]}, "run_times": {"this_property": ["r²SCAN+rVV10 single point with electric field gradients (6 atoms, 384 k-points): 25 s on 4 vCPUs (Intel Xeon).", "r²SCAN+rVV10 single point (6 atoms, 384 k-points): 48 s on 4 vCPUs (Intel Xeon).", "Together these used 4.9 vCPU-minutes."]}}